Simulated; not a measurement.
{"formula": "SrRhCuZn", "space_group": "R3m", "property": "relaxed structure and formation energy", "method": {"name": "r²SCAN", "program": "dft", "known_error": "On alloys and other crystals with few anions or none in our tests, it missed measured formation enthalpies by 0.05 eV per atom and volumes by 1.5% on average. Its competing phases and elements may have used any of our builds. Put on one zero, their energies agreed within 0.13 meV per atom in nine of ten, but about one magnetic run in fifty ended in another state."}, "notes": ["A learned potential took the relaxation's first steps, and DFT finished it. No distortion of lower symmetry was looked for, except any that an order of spins or orbitals brings, so the crystal may be unstable against one.", "The hull is built from a list of measured and predicted phases of these elements, in the same method. Most of those were relaxed by a learned potential and then loosely by DFT, which in a few left the potential's cell as it was.", "In our tests the cohesive energies of 22 transition metals missed by 0.4 eV per atom on average, and a compound carries its elements' errors in proportion.", "The states at the Fermi level are averaged over about 0.1 eV.", "The formation energy is relative to fcc Sr (ferromagnetic in r²SCAN, unlike the real metal; the moments lower that metal by about 8 meV per Sr atom), fcc Rh, fcc Cu and hcp Zn.", "Our list of phases has no other structure of this formula, so none was compared."], "structure": {"cell": {"a": 4.299, "c": 15.722}, "sites": [["Sr", "3a", 0, 0, 0], ["Rh", "3a", 0, 0, 0.1902], ["Cu", "3a", 0, 0, 0.813], ["Zn", "3a", 0, 0, 0.5044]], "relaxed_in": "r²SCAN", "before_relaxation": {"source": "a calculated one from the Alexandria database", "space_group": "R3m", "cell": {"a": 4.36, "c": 15.709}, "sites": [["Sr", "3a", 0, 0, 0], ["Rh", "3a", 0, 0, 0.1923], ["Cu", "3a", 0, 0, 0.8113], ["Zn", "3a", 0, 0, 0.5041]]}}, "values": {"formation_energy_eV_per_atom": -0.306, "energy_above_hull_meV_per_atom": 12, "cohesive_energy_eV_per_atom": 3.46, "band_gap_eV": 0.0, "states_at_fermi_level_per_eV_per_atom": 0.37, "unenhanced_sommerfeld_coefficient_mJ_per_K2_per_mol_of_atoms": 0.88, "density_g_per_cm3": 6.32, "volume_Å3_per_atom": 20.97, "magnetic_order": "none", "dimensions_of_bonding": 3, "is_polar": true, "nearest_neighbours_Å": {"Rh–Zn": 2.5, "Cu–Zn": 2.51, "Sr–Cu": 2.94}, "neighbours": {"Sr": "4 Cu (1 at 2.94 and 3 at 3.38 Å), 4 Rh (1 at 2.99 and 3 at 3.35 Å) and 6 Zn (3 at 3.56 and 3 at 3.66 Å)", "Rh": "3 Zn at 2.50 Å, 3 Cu at 2.58 Å and 4 Sr (1 at 2.99 and 3 at 3.35 Å)", "Cu": "3 Zn at 2.51 Å, 3 Rh at 2.58 Å and 4 Sr (1 at 2.94 and 3 at 3.38 Å)", "Zn": "3 Rh at 2.50 Å, 3 Cu at 2.51 Å and 6 Sr (3 at 3.56 and 3 at 3.66 Å) [distorted icosahedron]"}, "lowest_mixture_of_other_formulas": [{"formula": "SrRhCu4", "space_group": "Cmmm", "share_of_atoms": 0.375, "formation_energy_eV_per_atom": -0.145, "structure_is_from": "our own calculations"}, {"formula": "SrRh2Zn3", "space_group": "Cmcm", "share_of_atoms": 0.375, "formation_energy_eV_per_atom": -0.454, "structure_is_from": "Alexandria"}, {"formula": "Sr2RhZn", "space_group": "R3m", "share_of_atoms": 0.25, "formation_energy_eV_per_atom": -0.373, "structure_is_from": "Alexandria"}], "energy_above_that_mixture_meV_per_atom": 12}, "notes_on_the_results": {"notes": ["The relaxed crystal is itself among the listed phases, one from Alexandria.", "No lower state came from starting with parallel or opposed spins."]}, "run_times": {"relaxation_and_ground_state": ["The learned potential PET-MAD, first guess at the structure, which DFT may not use (4 atoms): 11 s on 4 vCPUs (AMD EPYC).", "r²SCAN single point, 7 runs: from 8 s (4 atoms, 128 k-points, spin-polarised) to 21 s (8 atoms, 256 k-points, spin-polarised, light settings) on 4 vCPUs (AMD EPYC), summing to 77 s.", "r²SCAN single point, 2 runs (8 atoms, spin-polarised, light settings): 12 s (224 k-points) and 16 s (256 k-points) on 16 vCPUs (AMD EPYC).", "r²SCAN relaxation (4 atoms, 675 k-points, 4 steps): 12 s on 4 vCPUs (AMD EPYC).", "r²SCAN relaxation (4 atoms, 2,560 k-points, 5 steps): 17 s on 16 vCPUs (AMD EPYC).", "r²SCAN single point with band energies (4 atoms, 675 k-points, bands at 264 k-points): 22 s on 4 vCPUs (AMD EPYC).", "Together these used 20 vCPU-minutes."]}}